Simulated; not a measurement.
{"formula": "Co3RuS8", "space_group": "R-3", "property": "orbital make-up of the electronic states", "method": {"name": "r²SCAN, with Löwdin's projections of the states", "program": "our DFT code", "known_error": "In our tests on 61 crystals, our DFT code and VASP agreed within 0.05 eV on a centre and 1 point on a share nine times in ten, but another choice of orbitals often changes a share by 10 to 60% of itself, and typically moves a centre by 0.1 eV, or by 0.3 for an early metal's d and 0.7 for a metal's p."}, "notes": ["Our DFT code projects the states on free atoms' orbitals, made orthogonal by Löwdin's method, and our own script averages over energy, so counts and shares are approximate.", "A shell's centre is the mean energy of the middle 80% of its filled states, over all its element's atoms, and its marks are the means around their 10% and 90% points. Its count includes its share of the bonds, so a formally empty shell has one too.", "Energies are from the Fermi level, and states are counted down to −12 eV, or −17 for S 3p. A shell may have gaps between its marks, so its centre is a mean and needn't be a level. Weight in a distant band can pull a mark far out, and the centre too.", "Densities of states are of both spins, and are converged to about 5%, except beside narrow peaks and in dips. Those at the Fermi level are averaged over about 0.1 eV, so beside a steep edge they take in its tail.", "The rest of the states lies in shells that aren't named, such as most elements' outer s, or in no orbital, as between the atoms. Most metals' empty p shells aren't projected on, so their neighbours' counts and shares take in part of that weight.", "The remaining notes are on the crystal's structure and ground state.", "Without a U, r²SCAN can turn an insulating sulfide or selenide with moments into a metal, as r²SCAN did GaV₄S₈ in our tests, though most such metals had no gap in HSE06 either.", "r²SCAN can give a metal moments that are too large, or that the real one lacks, and can choose the wrong order."], "values": {"filled_shells": {"Co 3d": {"electrons_per_atom": 7.7, "centre_eV": -2.03, "lower_mark_eV": -4.7, "upper_mark_eV": -1.0}, "Ru 4d": {"electrons_per_atom": 7.0, "centre_eV": -2.81, "lower_mark_eV": -6.4, "upper_mark_eV": -1.4}, "S 3p": {"electrons_per_atom": 4.3, "centre_eV": -5.24, "lower_mark_eV": -8.5, "upper_mark_eV": -2.3}}, "states_at_the_fermi_level_per_eV_per_atom": 0.31, "mean_states_per_eV_per_atom_in_ranges_from_the_fermi_level": {"−1.5 to 0 eV": 0.63, "−0.3 to 0 eV": 0.37, "0 to 0.3 eV": 0.26, "0 to 1.5 eV": 0.26}, "shares_at_the_fermi_level_percent": {"Co 3d": 46, "S 3p": 40, "Ru 4d": 7, "the rest": 7}, "states_at_the_fermi_level_per_eV_per_atom_of_its_element": {"Co 3d": 0.57, "Ru 4d": 0.28, "S 3p": 0.18}}, "structure": {"cell": {"a": 7.882, "c": 9.598}, "sites": [["Co", "9d", 0.5, 0, 0.5], ["Ru", "3b", 0, 0, 0.5], ["S", "6c", 0, 0, 0.1088], ["S", "18f", 0.0188, 0.2606, 0.3687]], "relaxed_in": "r²SCAN", "starting_structure": "a calculated one, made by putting other elements into a structure from the Materials Project or the Crystallography Open Database and relaxing it with the learned potential PET-OMat"}, "ground_state": {"method": "r²SCAN", "program": "our DFT code", "energy_above_hull_meV_per_atom": 12, "magnetic_order": "ferromagnetic"}, "notes_on_the_results": {"notes": ["Within 1.5 eV of the Fermi level the density of states, per eV and atom and averaged over about 0.1 eV, is highest (1.73) at −1.45 eV. It stays above half of that from −2.33 to −1.07 eV, which reaches beyond those 1.5 eV. Within 1.5 eV of the Fermi level it is lowest (0.051) at −0.90 eV."]}, "run_times": {"this_property": ["Our DFT code, r²SCAN single point with density of states (12 atoms, 7×7×7 k-mesh, 12×12×12 k-mesh for the density of states, spin-polarised): 52 s on 16 vCPUs (AMD EPYC)."]}}